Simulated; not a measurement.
{"formula": "La6FeBi2", "space_group": "P-62m", "property": "plasma frequency and Fermi velocity", "method": {"name": "r²SCAN+rVV10", "program": "The DFT code and BoltzTraP2 26.3.1", "known_error": "In our tests on 28 metals, its plasma frequencies missed the measured ones by 13% in the median and were mostly too high, most of all in the magnets Fe and FeSn, at 1.7 and 2.6 times the measured."}, "notes": ["BoltzTraP2 interpolated the bands from 1124 irreducible k-points. The sums over the Fermi surface are at 300 K, without spin–orbit coupling, averaged over magnetic domains. The plasma frequency is Drude's, unscreened. All electrons are taken to have one mean free path λ, which isn't calculated. Correlations that make electrons heavier are left out.", "These are the figures of the magnetic order that is given, and can change much with that order.", "The remaining notes are on the crystal's structure and ground state.", "r²SCAN puts the magnetic metals Cr, Fe and Co too low in energy beside many of their compounds, so one that has been made can seem unstable, most of all where that element is among its competing phases.", "A non-collinear magnetic order, of which none was calculated, may be lower.", "r²SCAN+rVV10 can give a metal moments that are too large, or that the real one lacks, and can choose the wrong order."], "caution": "The crystal's structure or ground state is in some doubt; see the notes after the results.", "values": {"plasma_frequency_eV": 1.53, "rms_fermi_velocity_1e5_m_per_s": 1.48, "resistivity_times_mean_free_path_1e-16_ohm_m2": 33.2, "lowest_plasma_frequency_eV": 1.5, "highest_plasma_frequency_eV": 1.59, "resistivity_times_mean_free_path_along_best_axis_1e-16_ohm_m2": 31.1, "resistivity_times_mean_free_path_along_worst_axis_1e-16_ohm_m2": 34.4}, "structure": {"cell": {"a": 8.52, "c": 4.585}, "sites": [["La", "3f", 0.4184, 0, 0], ["La", "3g", 0.7761, 0, 0.5], ["Fe", "1a", 0, 0, 0], ["Bi", "2d", "1/3", "2/3", 0.5]], "relaxed_in": "r²SCAN+rVV10", "starting_structure": "a guess, made by putting other elements into another crystal's structure, and relaxing or resizing it with learned potentials"}, "ground_state": {"method": "r²SCAN+rVV10", "program": "dft", "energy_above_hull_meV_per_atom": 88, "magnetic_order": "antiferromagnetic"}, "notes_on_the_results": {"notes": ["The plasma frequency is 1.50 eV in the ab plane and 1.59 along c, with a root mean square of 1.53. On their own k-mesh, these sums have 1.32 states per eV and atom at the Fermi level.", "The resistivity times λ is 34.4 × 10⁻¹⁶ Ω m² in the ab plane and 31.1 along c, with a harmonic mean of 33.2.", "The remaining notes are on the crystal's structure and ground state.", "In its magnetic order, a distortion shifts atoms by up to 0.03 Å, which is averaged out in the structure that is given."]}, "run_times": {"this_property": ["r²SCAN+rVV10 single point with band energies, 11 runs (18 atoms, 216 k-points, spin-polarised): from 1.8 min (bands at 72 k-points) to 17 min (bands at 375 k-points) on 16 vCPUs, summing to 90 min.", "BoltzTraP2, band interpolation and Boltzmann transport, 5 runs (18 atoms, 22 bands): from 5 s (30 irreducible k-points) to 13 s (1,124 irreducible k-points) on 4 vCPUs, summing to 33 s.", "Together these used 24 vCPU-hours."]}}